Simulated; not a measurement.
{"formula": "HgCdO2", "space_group": "R-3m", "property": "point defect", "of": {"defect": "La on Hg's site"}, "method": {"name": "r²SCAN supercell at one k-point, searched from several starting structures in PBEsol, corrected for its size, and set against HSE06's band edges", "program": "VASP 6.6.1, with our DFT code for the band edges and the permittivity, and pydefect 0.10.1 for the correction"}, "notes": ["Charges from +1 to −1 were calculated, in a supercell of 48 atoms whose images lie 9.6 Å apart. There, at one mean-value k-point, away from Γ, VASP relaxed eight defect structures with PBEsol, and then, with r²SCAN, the best at each charge that the defect held. A relaxation stops, often at its first step in the second functional, once it is predicted to gain under 4 meV more in the first or 8 meV in the second, and that gain is counted. One that runs out of steps may have up to 50 meV left. The size correction (after Kumagai and Oba) uses a static permittivity of 7.4 to 10.5 by axis.", "The remaining notes are on the crystal's structure and ground state.", "The gap of an oxide of Zn, Cd, In or tetravalent Sn in r²SCAN is often half the real one."], "caution": "Some of these results are doubtful; see the notes after them.", "values": {"host_band_gap_eV": 1.92, "stable_charges": [1, 0], "further_charges_may_be_stable": true, "transition_levels": [{"charges": "+1/0", "above_valence_band_eV": null, "below_conduction_band_eV": null}], "formation_energy_with_fermi_level_at_valence_band_top_eV": {"+1": 2.12, "0": null, "-1": 6.22}, "formation_energy_with_fermi_level_in_mid_gap_eV": 3.08, "growth_for_these_energies": {"chemical_potentials_from_elements_at_0_K_eV": {"La": -8.08, "Hg": 0.0}, "in_equilibrium_with": ["elemental Hg", "solid CdO from the Materials Project", "solid La₂HgO₄ from the Materials Project"]}, "unpaired_electrons": {"+1": 0, "0": 1}}, "structure": {"cell": {"a": 3.49, "c": 18.682}, "sites": [["Hg", "3a", 0, 0, 0], ["Cd", "3b", 0, 0, 0.5], ["O", "6c", 0, 0, 0.1057]], "relaxed_in": "r²SCAN", "starting_structure": "a calculated one from the Materials Project"}, "ground_state": {"method": "r²SCAN", "program": "our DFT code", "energy_above_hull_meV_per_atom": 0, "magnetic_order": "none"}, "notes_on_the_results": {"notes": ["Aligned by the mean electrostatic potential, HSE06's valence-band top lies 0.70 eV below r²SCAN's, and its conduction-band bottom 0.35 eV above r²SCAN's, whose gap is 0.87 eV with the supercell's settings. These values leave out spin–orbit coupling, which widens the ground state's gap by 0.04 eV. Unless it is said below, a deep level stays put while those edges move, so its depth changes by that edge's shift.", "It isn't clear whether one of its orbitals shifts with a band edge from r²SCAN to HSE06, which leaves its donor level (between 0.07 and 0.42 eV below the conduction-band bottom) unsettled.", "At a charge of +1, it has 2 O at 2.09 Å, where Hg had 2 O at 1.97 Å, and lies 0.9 Å off the site. At a charge of 0, with one unpaired electron and 53% of the atoms' spin on one Hg and two O, it has 4 O at 2.19 to 2.62 Å, where Hg had 2 O at 1.97 Å, and lies 1.3 Å off the site, and one Hg atom has moved 1.0 Å away from the defect's site.", "By these energies the crystal can't form from O₂ at 1000 K and 1 bar (−1.10 eV for O), so the growth that needs the least of that gas is taken, whether or not it is the best.", "At a charge of 0 the defect can capture a hole from the valence-band top, which frees 1.50 eV. Its luminescence isn't settled, since its level (+1/0) turns on whether one of its orbitals moves with a band edge, which is in doubt, so these numbers are only for information. The atoms then move, by 11.1 amu^½ Å in mass-weighted distance, and give 0.41 eV to phonons, so the emission peaks at 1.09 eV. By the forces that set off that motion, the phonons' mean energy is 30 meV, and so the Huang–Rhys factor is 13. That makes the band 0.26 eV wide at half its height in the cold, and 0.36 eV at 300 K. The two states' parabolas cross 0.73 eV up, which is the classical barrier to capture without light. Any error in HSE06's gap passes into these energies.", "Where La has a partly filled d or f shell, its levels are less sure, since r²SCAN misplaces such a shell. At a charge of −1 the extra electrons spread widely from each of the search's usual starting structures that settled in PBEsol, whose conduction band lies too low. So two distorted starting structures were relaxed again at a k-point where that band lies 0.75 eV higher. None gave a settled structure with those electrons localised in the gap. A DX centre isn't ruled out.", "These numbers aren't settled, and are only for information. With the Fermi level at the valence-band top, the formation energy came out at 3.62 eV at a charge of 0. Counted from the valence-band top, the runs put the level (+1/0) at 1.50 eV.", "At a charge of −1, where it isn't stable, the last carriers may be the band's own, which only so small a cell holds near the defect. Only the nearest neighbours are listed, so longer bonds may be left out."], "on_the_method": {"known_error": "Twenty donors' levels were 0.15 eV from measured ones on average, but the seven deeper than 0.1 eV were 0.4 off and the worst 1.4; formation energies were 0.5 eV off for Schottky and Frenkel pairs, nearly all in halides, and a like calculation of neutral oxygen vacancies was 0.8 eV off."}}, "run_times": {"this_property": ["Our DFT code, HSE06 single point (4 atoms, 256 k-points): 15 s on 16 vCPUs (AMD EPYC).", "Our DFT code, r²SCAN single point with band energies (4 atoms, 432 k-points, bands at 4 k-points): 5 s on 4 vCPUs (AMD EPYC).", "Our DFT code, r²SCAN DFPT Γ-point phonons, permittivity and Born charges with their ground state (4 atoms, 432 k-points, 1,372-point k-mesh for the density and further k-points of its own for the field's response): 41 s on 16 vCPUs (AMD EPYC).", "pydefect, finite-size charge corrections, 9 runs: 2 s each on 4 vCPUs (AMD EPYC), summing to 18 s.", "Its runs, timed or not, include those on the perfect crystal, and any on an element, but not those behind its hull of competing phases."]}}